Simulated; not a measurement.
{"formula": "Ba2Zn4GaSi3", "space_group": "P-4m2", "property": "vacancy", "of": {"defect": "Ga vacancy", "charge": 0}, "method": {"name": "r²SCAN supercell, relaxed in a fixed cell", "program": "dft", "known_error": "In 25 pure metals the vacancy's energy was 0.3 eV from the measured one on average and up to 1.1 eV off; no alloy or metallic compound was checked, and of magnetic compounds only two oxides, whose O vacancies were 0.3 and 0.9 eV too high."}, "notes": ["It is in a supercell of 50 atoms that repeats every 9.9 Å.", "Its cell was run without spin, so no moment was looked for.", "In the compound the chemical potential of Ga is at most its element's, and wherever it is lower, the vacancy costs less by as much."], "caution": "Some of these results are doubtful; see the notes after them.", "values": {"formation_energy_with_its_atom_put_in_its_element_eV": 0.6, "the_same_with_no_atom_moved_eV": 0.85, "element_as": "α-Ga (space group Cmce)", "change_of_net_moment_muB": null}, "structure": {"cell": {"a": 4.416, "c": 10.658}, "sites": [["Ba", "2g", 0, 0.5, 0.2448], ["Zn", "1a", 0, 0, 0], ["Zn", "1b", 0.5, 0.5, 0], ["Zn", "2g", 0, 0.5, 0.6319], ["Ga", "1c", 0.5, 0.5, 0.5], ["Si", "1d", 0, 0, 0.5], ["Si", "2g", 0, 0.5, 0.8725]], "relaxed_in": "r²SCAN", "starting_structure": "a calculated one from the Alexandria database"}, "ground_state": {"method": "r²SCAN", "program": "dft", "energy_above_hull_meV_per_atom": 33, "magnetic_order": "none"}, "notes_on_the_results": {"notes": ["The energy with no atom moved is rough, since it adds the gain by relaxing as found on the relaxation's coarser k-points.", "Relaxing moves the nearest atoms: 4 Zn by 0.09 Å outwards; 4 Si by 0.04 Å outwards.", "The final run's finer k-points lowered the vacancy's energy by 0.08 eV, which is included. One Si lies 7.0 Å away, about as far as the supercell reaches, yet its bond to one Ga, which is 4.4 Å from the defect, goes from 3.12 to 3.02 Å. So the distortion may be that of the defect and its copies together, and a lone one's may differ. A learned potential (PET-OMat) gave DFT its first guess, and found no other low minimum by pushing the atoms around this vacancy."]}, "run_times": {"this_property": ["The learned potential PET-OMat, relaxations of a supercell with a vacancy (49 atoms, 1 defect position): 41 s on 16 vCPUs (AMD EPYC).", "r²SCAN relaxation in a fixed cell, 2 runs (18 k-points, 4 steps): 49 s (49 atoms) and 53 s (50 atoms) on 16 vCPUs (Intel Xeon).", "r²SCAN single point, 2 runs (10 atoms): 16 s (90 k-points) and 1.7 min (720 k-points) on 4 vCPUs (Intel Xeon).", "r²SCAN single point, 2 runs (49 atoms): 17 s (18 k-points) and 5.3 min (144 k-points) on 16 vCPUs.", "Together these used 2.3 vCPU-hours.", "Its runs, timed or not, include those on the perfect crystal, but not any shared ones behind its element's energy."]}}